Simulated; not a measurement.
{"formula": "C12H12F4O8Zn", "space_group": "P-1", "property": "Seebeck coefficient against doping and temperature", "of": {"carriers": "holes"}, "method": {"name": "Boltzmann equation at a constant relaxation time, on r²SCAN's bands with spin–orbit coupling and without rVV10", "program": "The DFT code and BoltzTraP2 26.3.1", "known_error": "In our only tests with gaps over 1 eV in r²SCAN, on three oxides and TiCoSb, whose gaps reach 2.2 eV, it fell short of all 14 measured coefficients, typically by a third. Our checks add no k-points between the lines that a note describes, so a value can occasionally be off by several times what they show, above all where many bands cross near an edge, as in a supercell."}, "notes": ["Each mass is that of one parabolic band with as many holes and the same conductivity or Seebeck coefficient.", "The values without an axis are for grains of all orientations side by side. In so low a symmetry the axes are the conductivity's principal ones, which are found anew at each doping and temperature.", "While one sign of carrier conducts, the coefficient depends on how the relaxation time changes with energy, and not on its length. The second set of values has scattering in proportion to the density of states, which in doped crystals missed measurements by more, nearly always falling short, and sometimes had the wrong sign.", "Doping only moves the Fermi level in the static crystal's bands, which is crude at 10²¹ per cm³. Phonon drag and polarons are left out, and whether the crystal can be so doped or so heated isn't calculated.", "The remaining notes are on the crystal's structure and ground state.", "The gap in r²SCAN+rVV10 is typically 20 to 30% too narrow, by our tests."], "caution": "Some of these results are doubtful; see the notes after them.", "structure": {"cell": {"a": 4.99, "b": 8.788, "c": 9.176, "alpha": 116.73, "beta": 97.67, "gamma": 93.47}, "sites": [["Zn", "1a", 0, 0, 0], ["H", "2i", 0.0239, 0.2919, 0.7872], ["H", "2i", 0.1002, 0.0764, 0.6997], ["H", "2i", 0.0939, 0.2974, 0.043], ["H", "2i", 0.3904, 0.7977, 0.1329], ["H", "2i", 0.3979, 0.9267, 0.3489], ["H", "2i", 0.4829, 0.0779, 0.1873], ["C", "2i", 0.0056, 0.1718, 0.7955], ["C", "2i", 0.1961, 0.6723, 0.7674], ["C", "2i", 0.2906, 0.8941, 0.2245], ["C", "2i", 0.3505, 0.583, 0.6289], ["C", "2i", 0.3704, 0.6362, 0.5087], ["C", "2i", 0.4835, 0.4443, 0.6169], ["O", "2i", 0.0459, 0.5819, 0.8042], ["O", "2i", 0.1554, 0.197, 0.9521], ["O", "2i", 0.2333, 0.8362, 0.8364], ["O", "2i", 0.2976, 0.0452, 0.2013], ["F", "2i", 0.2401, 0.7651, 0.5091], ["F", "2i", 0.4839, 0.3909, 0.7318]], "relaxed_in": "r²SCAN+rVV10", "starting_structure": "a measured one from the Crystallography Open Database"}, "values": {"net_doping_per_cm3": [1e+18, 1e+19, 1e+20, 1e+21], "seebeck_coefficient_microvolt_per_K": {"300 K": [731, 532, 333, 123], "600 K": [759, 560, 361, 157], "900 K": [826, 628, 430, 243]}, "seebeck_coefficient_with_scattering_by_density_of_states_microvolt_per_K": {"300 K": [733, 534, 335, 126], "600 K": [785, 586, 388, 193], "900 K": [888, 689, 492, 310]}, "seebeck_coefficient_by_axis_microvolt_per_K": {"best conducting": {"300 K": [733, 534, 335, 123], "600 K": [748, 549, 350, 140], "900 K": [792, 594, 396, 208]}, "second": {"300 K": [717, 519, 320, 119], "600 K": [805, 607, 410, 224], "900 K": [920, 722, 524, 324]}, "third": {"300 K": [733, 535, 336, 134], "600 K": [792, 593, 395, 201], "900 K": [881, 683, 485, 298]}}, "conductivity_over_relaxation_time_1e18_per_ohm_m_s": {"300 K": [0.00085, 0.0085, 0.084, 0.69], "600 K": [0.00048, 0.0048, 0.048, 0.4], "900 K": [0.0004, 0.004, 0.04, 0.36]}, "conductivity_over_relaxation_time_by_axis_1e18_per_ohm_m_s": {"best conducting": {"300 K": [0.0021, 0.021, 0.2, 1.7], "600 K": [0.0011, 0.011, 0.11, 0.95], "900 K": [0.00085, 0.0085, 0.084, 0.75]}, "second": {"300 K": [0.00036, 0.0036, 0.035, 0.27], "600 K": [0.00021, 0.0021, 0.021, 0.19], "900 K": [0.00026, 0.0026, 0.026, 0.26]}, "third": {"300 K": [0.00014, 0.0013, 0.013, 0.11], "600 K": [8.6e-05, 0.00086, 0.0085, 0.076], "900 K": [8.9e-05, 0.00089, 0.0089, 0.088]}}, "fermi_level_below_the_valence_band_top_eV": {"300 K": [-0.19, -0.13, -0.07, 0.0], "600 K": [-0.41, -0.29, -0.17, -0.04], "900 K": [-0.63, -0.45, -0.27, -0.08]}, "conductivity_mass_in_electron_masses": {"300 K": [33, 33, 34, 41], "600 K": [58, 58, 59, 70], "900 K": [70, 70, 71, 77]}, "seebeck_mass_in_electron_masses": {"300 K": [6.3, 6.3, 6.1, 4.6], "600 K": [3.9, 3.9, 3.8, 3.3], "900 K": [4.4, 4.4, 4.4, 4.6]}, "highest_power_factor_over_relaxation_time_1e10_W_per_m_K2_s": {"300 K": 1.4, "600 K": 1.1, "900 K": 2.1}, "doping_at_that_power_factor_per_cm3": {"300 K": 4e+20, "600 K": 6e+20, "900 K": 1e+21}, "seebeck_coefficient_at_that_power_factor_microvolt_per_K": {"300 K": 203, "600 K": 202, "900 K": 243}, "gap_of_these_bands_eV": 3.43}, "ground_state": {"method": "r²SCAN+rVV10", "program": "dft", "energy_above_hull_meV_per_atom": 269, "magnetic_order": "none"}, "notes_on_the_results": {"notes": ["The holes are so heavy that they may hop rather than move in bands, which the calculation assumes.", "The bands have a gap of 3.43 eV, against a gap of 3.43 eV without spin–orbit coupling.", "Within 0.3 eV of their top, the valence bands have maxima at the zone-boundary point k = (0.5, 0.5, −0.5) (one valley) and at Γ (one valley, 0.25 eV lower). Here k is in the reciprocal axes of the conventional cell. Valleys with a barrier of under 15 meV between them count as one. Where two bands cross, the interpolation can make the crossing look like a valley.", "The sums count the calculated bands' states within 1.2 eV of the band edges, with BoltzTraP2's limit on the Fermi function's argument (fd._FD_XMAX) set to 60. For the second set, our script finds the mean squared velocity at each energy in bins of 0.005 meV, on up to eight randomly shifted k-meshes.", "BoltzTraP2 interpolated the bands from 868 k-points that symmetry leaves distinct, and misses further points near the edges by about 1 meV. The crystal's lattice planes lie up to 8.1 Å apart, so each k-point near a band edge was put on a line of 16 across the zone, at right angles to those planes. As a check, the sums were repeated with lines of half as many, and with a Fourier series that is smoother from one line to the next, each time with other random shifts. That changes the given tables of Seebeck coefficients and conductivities by 1% or less, with a coefficient's size taken as at least 86 μV/K and at most 500.", "The highest power factor is sought among the dopings of 10¹⁷ to 10²¹ per cm³ that give the coefficient the carriers' own sign, and leave the Fermi level within 0.5 eV of the gap. At 900 K it is still rising at one of those limits.", "The remaining notes are on the crystal's structure and ground state.", "Its volume ends 6% smaller than in the measured structure from which it began. The calculation leaves out thermal and zero-point expansion."]}, "run_times": {"this_property": ["r²SCAN single point, 2 runs (37 atoms): 7 s (36 k-points) and 16 s (112 k-points) on 16 vCPUs (AMD EPYC).", "r²SCAN single point with band energies, 2 runs (37 atoms, 36 k-points): 9 s (bands at 46 k-points) and 20 s (bands at 148 k-points) on 16 vCPUs (AMD EPYC).", "r²SCAN+SOC single point with band energies, 2 runs (37 atoms, 36 k-points): 50 s (bands at 58 k-points) and 74 s (bands at 114 k-points) on 16 vCPUs (Intel Xeon).", "r²SCAN+SOC single point with band energies, 3 runs (37 atoms, 36 k-points, bands at 246 k-points): 1.9 to 9.7 min each on 16 vCPUs (Intel Xeon), summing to 14 min.", "BoltzTraP2, band interpolation and Boltzmann transport, 3 runs (37 atoms, 8 bands): from 12 s (436 irreducible k-points) to 15 s (868 irreducible k-points) on 4 vCPUs (AMD EPYC), summing to 42 s.", "BoltzTraP2, band interpolation and search for valleys (37 atoms, 8 bands, 136 irreducible k-points): 2 s on 4 vCPUs (Intel Xeon).", "Together these used 4.5 vCPU-hours."]}}